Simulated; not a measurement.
{"formula": "Ti2Ru3Si", "space_group": "Cmmm", "property": "plasma frequency and Fermi velocity", "method": {"name": "r²SCAN", "program": "The DFT code and BoltzTraP2 26.3.1", "known_error": "In our tests on 28 metals, its plasma frequencies missed the measured ones by 13% in the median and were mostly too high, most of all in the magnets Fe and FeSn, at 1.7 and 2.6 times the measured."}, "notes": ["BoltzTraP2 interpolated the bands from 216 irreducible k-points. The sums over the Fermi surface are at 300 K, without spin–orbit coupling. The plasma frequency is Drude's, unscreened. All electrons are taken to have one mean free path λ, which isn't calculated. Correlations that make electrons heavier are left out."], "values": {"plasma_frequency_eV": 2.36, "rms_fermi_velocity_1e5_m_per_s": 4.73, "resistivity_times_mean_free_path_1e-16_ohm_m2": 43.9, "lowest_plasma_frequency_eV": 1.97, "highest_plasma_frequency_eV": 2.56, "resistivity_times_mean_free_path_along_best_axis_1e-16_ohm_m2": 37.3, "resistivity_times_mean_free_path_along_worst_axis_1e-16_ohm_m2": 51.5}, "structure": {"cell": {"a": 4.268, "b": 12.826, "c": 5.999}, "sites": [["Ti", "2a", 0, 0, 0], ["Ti", "2d", 0, 0, 0.5], ["Ti", "4i", 0, 0.3325, 0], ["Ru", "4l", 0, 0.5, 0.252], ["Ru", "8n", 0, 0.1692, 0.2581], ["Si", "4j", 0, 0.3377, 0.5]], "relaxed_in": "r²SCAN", "starting_structure": "a calculated one from the Alexandria database"}, "ground_state": {"method": "r²SCAN", "program": "dft", "energy_above_hull_meV_per_atom": 68, "magnetic_order": "none"}, "notes_on_the_results": {"notes": ["The plasma frequency is 2.56 eV along a, 2.49 along b and 1.97 along c, with a root mean square of 2.36. On their own k-mesh, these sums have 0.13 states per eV and atom at the Fermi level.", "The resistivity times λ is 37.3 × 10⁻¹⁶ Ω m² along a, 45.1 along b and 51.5 along c, with a harmonic mean of 43.9."]}, "run_times": {"this_property": ["r²SCAN single point with band energies, 3 runs (12 atoms, 270 k-points): from 13 s (bands at 88 k-points) to 18 s (bands at 320 k-points) on 16 vCPUs (Intel Xeon), summing to 45 s.", "BoltzTraP2, band interpolation and Boltzmann transport, 2 runs (12 atoms, 4 bands): 3 s (216 irreducible k-points) and 4 s (88 irreducible k-points) on 4 vCPUs (AMD EPYC).", "Together these used 12 vCPU-minutes."]}}